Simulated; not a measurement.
{"formula": "C9H10CoO9", "space_group": "P-1", "property": "relaxed structure and formation energy", "method": {"name": "r²SCAN+U+rVV10 (U = 2.3 eV on Co)", "program": "dft", "known_error": "On molecular and organic crystals with hydrogen in our tests, none with a Hubbard U, it put 14 formation energies 0.1 eV per atom below their measured enthalpies, and made volumes 5% too small, on average. Its competing phases and elements may have used any of our builds. Put on one zero, their energies agreed within 0.13 meV per atom in nine of ten, but about one magnetic run in fifty ended in another state."}, "notes": ["The hull is built from a list of measured and predicted phases of these elements, in the same method. Most of those were relaxed by a learned potential and then loosely by DFT, which in a few left the potential's cell as it was.", "The energies of the metals with a U, and of O₂, F₂ and Cl₂, each have a shift that is fitted to measured formation enthalpies.", "The formation energy leaves out zero-point energy, which matters with so much hydrogen.", "An organic compound can lie far above the hull and still keep, since its bonds change only over high barriers.", "The groups are judged by their atoms' distances, and leave out bonds to metals.", "A label such as Co1 counts that element's sites, in the structure's order.", "The formation energy is relative to Co's fitted energy, H₂ molecules, graphite and O₂'s fitted energy.", "Our list of phases has no other structure of this formula, so none was compared.", "In our tests on oxides, the gap in r²SCAN with a U missed measured ones by 0.5 eV on average, and was about as often too wide as too narrow.", "r²SCAN+U+rVV10 can choose the wrong magnetic order, or give one to a crystal that really has none."], "caution": "Some of these results are doubtful; see the notes after them.", "structure": {"cell": {"a": 6.81, "b": 7.143, "c": 12.407, "alpha": 76.38, "beta": 88.75, "gamma": 65.26}, "sites": [["Co", "1a", 0, 0, 0], ["Co", "1e", 0.5, 0.5, 0], ["H", "2i", -0.0169, 0.3079, 0.6322], ["H", "2i", 0.0185, 0.3311, 0.2315], ["H", "2i", 0.0756, 0.0921, 0.2269], ["H", "2i", 0.0966, 0.6155, 0.0382], ["H", "2i", 0.1138, 0.6844, 0.9016], ["H", "2i", 0.1628, 0.2915, 0.4558], ["H", "2i", 0.168, 0.7847, 0.6459], ["H", "2i", 0.2489, 0.8078, 0.3744], ["H", "2i", 0.4333, 0.8654, 0.8832], ["H", "2i", 0.4628, 0.2832, 0.1981], ["C", "2i", 0.1532, 0.2594, 0.8327], ["C", "2i", 0.1515, 0.282, 0.6303], ["C", "2i", 0.251, 0.2742, 0.5318], ["C", "2i", 0.2661, 0.2599, 0.7275], ["C", "2i", 0.3999, 0.7809, 0.1705], ["C", "2i", 0.4165, 0.7839, 0.3723], ["C", "2i", 0.4358, 0.7512, 0.5784], ["C", "2i", 0.4667, 0.2443, 0.5298], ["C", "2i", 0.4844, 0.2251, 0.7266], ["O", "2i", -0.0037, 0.4258, 0.8422], ["O", "2i", 0.0358, 0.7796, 0.7555], ["O", "2i", 0.1585, 0.687, 0.976], ["O", "2i", 0.1976, 0.899, 0.1515], ["O", "2i", 0.2169, 0.0812, 0.904], ["O", "2i", 0.2296, 0.787, 0.5713], ["O", "2i", 0.4533, 0.2741, 0.1209], ["O", "2i", 0.4571, 0.2854, 0.335], ["O", "2i", 0.4836, 0.3364, 0.888]], "relaxed_in": "r²SCAN+U+rVV10 (U = 2.3 eV on Co)", "before_relaxation": {"source": "a measured one from the Crystallography Open Database", "space_group": "P-1", "cell": {"a": 6.918, "b": 7.234, "c": 12.463, "alpha": 78.22, "beta": 89.69, "gamma": 64.89}, "sites": [["Co", "1a", 0, 0, 0], ["Co", "1e", 0.5, 0.5, 0], ["H", "2i", 0.0137, 0.2919, 0.6299], ["H", "2i", 0.037, 0.2937, 0.2711], ["H", "2i", 0.0618, 0.1157, 0.2409], ["H", "2i", 0.1283, 0.582, 0.0178], ["H", "2i", 0.1305, 0.6754, 0.9125], ["H", "2i", 0.1817, 0.2904, 0.4664], ["H", "2i", 0.1831, 0.7763, 0.6235], ["H", "2i", 0.2694, 0.807, 0.364], ["H", "2i", 0.4429, 0.826, 0.8865], ["H", "2i", 0.4654, 0.2691, 0.1942], ["C", "2i", 0.1543, 0.2498, 0.8321], ["C", "2i", 0.159, 0.2754, 0.6304], ["C", "2i", 0.2582, 0.2708, 0.5349], ["C", "2i", 0.2697, 0.25, 0.7292], ["C", "2i", 0.4017, 0.7944, 0.163], ["C", "2i", 0.4164, 0.7849, 0.365], ["C", "2i", 0.4319, 0.7465, 0.5719], ["C", "2i", 0.471, 0.2426, 0.5362], ["C", "2i", 0.4835, 0.2183, 0.7306], ["O", "2i", 0.0047, 0.4171, 0.844], ["O", "2i", 0.0303, 0.774, 0.7424], ["O", "2i", 0.1569, 0.6781, 0.9789], ["O", "2i", 0.2007, 0.9153, 0.1446], ["O", "2i", 0.2057, 0.0754, 0.8981], ["O", "2i", 0.2296, 0.7845, 0.5611], ["O", "2i", 0.4627, 0.2875, 0.1247], ["O", "2i", 0.4643, 0.2947, 0.3415], ["O", "2i", 0.4856, 0.3195, 0.8979]]}}, "values": {"formation_energy_eV_per_atom": -0.784, "energy_above_hull_meV_per_atom": 111, "band_gap_eV": 2.83, "gap_is_direct": false, "least_direct_gap_eV": 2.95, "density_g_per_cm3": 2.01, "volume_Å3_per_atom": 9.15, "magnetic_order": "ferrimagnetic", "kind_of_order_is_decided_in_this_method": true, "net_moment_μB_per_formula_unit": 0.0, "covalent_groups_of_non_metals_per_formula_unit": {"C9H4O6": 1, "H2O": 3}, "dimensions_of_bonding": 2, "is_polar": false, "nearest_neighbours_Å": {"H–O": 0.98, "H–C": 1.08, "C–O": 1.22, "C–C": 1.39, "Co–O": 2.05}, "neighbours": {"Co1": "6 O (2 at 2.06 and 4 at 2.13 Å) [CoO₆ octahedron, angles 86 to 94°]", "Co2": "6 O (4 at 2.05 and 2 at 2.13 Å) [CoO₆ octahedron]", "H1, H6 and H8": "1 C at 1.08 Å", "H2, H4, H7, H9 and H10": "1 O at 0.98 to 1.01 Å, facing 1 O at 1.61 to 1.72 Å (O–H···O 150 to 173°)", "H3 and H5": "1 O at 0.98 Å, facing 1 O at 1.76 to 1.79 Å (O–H···O 157°)", "C1, C5 and C7": "2 O at 1.22 to 1.32 Å (124 to 127° apart) and 1 C at 1.48 to 1.50 Å", "C2, C3 and C6": "1 H at 1.08 Å and 2 C at 1.39 Å (C–C–C 120°)", "C4, C8 and C9": "3 C at 1.39 to 1.50 Å", "O1 and O8": "1 C at 1.22 to 1.25 Å", "O2": "2 H at 0.98 and 0.99 Å (109° apart)", "O3": "2 H at 0.98 and 1.01 Å (114° apart) and 2 Co at 2.13 Å (Co–O–Co 124°)", "O4, O5 and O9": "1 C at 1.25 to 1.27 Å and 1 Co at 2.05 to 2.13 Å (C–O–Co 121 to 141°)", "O6": "1 H at 1.01 Å and 1 C at 1.32 Å", "O7": "2 H at 0.98 Å (107° apart) and 1 Co at 2.05 Å"}, "shortest_distances_of_other_pairs_Å": {"Co–Co": 3.76}, "lowest_mixture_of_other_formulas": [{"formula": "H2O", "space_group": "R-3", "share_of_atoms": 0.517, "formation_energy_eV_per_atom": -1.085, "structure_is_from": "the Materials Project"}, {"formula": "C", "share_of_atoms": 0.259}, {"formula": "CoCO3", "space_group": "R-3c", "share_of_atoms": 0.172, "formation_energy_eV_per_atom": -1.506, "structure_is_from": "the Materials Project"}, {"formula": "CO2", "space_group": "Pa-3", "share_of_atoms": 0.052, "formation_energy_eV_per_atom": -1.419, "structure_is_from": "the Materials Project"}], "energy_above_that_mixture_meV_per_atom": 111}, "measured": ["Measured at 200 K: a = 6.918 Å, b = 7.234 Å, c = 12.463 Å, α = 78.22°, β = 89.69° and γ = 64.89° (Chung et al., CrystEngComm, 2012; COD 7207195). The relaxed volume is 3.6% smaller. In the measured cell, the relaxed fractional coordinates put every atom but H within 0.19 Å of its measured place, and every H within 0.50 Å. A measured place of H is often rough, above all where it was found with X-rays, which hardly see H and put it too near the atom that it is bonded to."], "notes_on_the_results": {"notes": ["DFT reaches this structure both by itself and after a learned potential has taken the relaxation's first steps. No distortion of lower symmetry was looked for, except any that an order of spins or orbitals brings, so the crystal may be unstable against one.", "Through its 6 O, each Co shares corners with 2 Co (Co–O–Co 124°). That count leaves out C.", "The strongest bonds, judged by their lengths, form layers and separate H₂O groups, and the shortest contact between those is H–O at 1.62 Å. Between atoms other than H it is O–O at 2.61 Å.", "Its opposed Co moments are equal, as in an antiferromagnet, and it counts as ferrimagnetic only because no symmetry relates their sites.", "Occupations of the d shells' natural orbitals, out of 1 for each spin, with U = 2.3 eV on Co: Co1, majority 1.00 × 4, 0.99 and minority 1.00, 0.99, 0.12, 0.10, 0.03; Co2, majority 1.00 × 4, 0.99 and minority 1.00, 0.99, 0.12, 0.10, 0.03.", "The electrons with a U may settle in several states, and this is the lowest that a search found in this cell.", "The band gap runs from the top of the valence bands at the zone-boundary point k = (0, 0, 0.5) in the spin of the positive moments to the bottom of the conduction bands at the zone-boundary point k = (0, 0.5, 0.5) in the other. The least direct gap within one spin lies at a point near k = (0.18, 0.36, 0.3). Here k is in the reciprocal axes of the conventional cell."]}, "run_times": {"relaxation_and_ground_state": ["The learned potential PET-OMat, first guess at the structure, which DFT may not use (58 atoms): 30 s on 4 vCPUs (AMD EPYC).", "r²SCAN+U+rVV10 single point, 22 runs: from 8 s (58 atoms, 18 k-points, light settings) to 93 s (116 atoms, 9 k-points, spin-polarised, light settings) on 16 vCPUs, summing to 11 min.", "r²SCAN+U+rVV10 search for the lowest filling of the orbitals, 3 runs (58 atoms, 6 k-points, spin-polarised, light settings): 81 s to 4.6 min each on 16 vCPUs (Intel Xeon), summing to 8.8 min.", "r²SCAN+U+rVV10 relaxation, 7 runs (spin-polarised): from 45 s (58 atoms, 18 k-points, 2 steps) to 2.6 min (58 atoms, 18 k-points, 10 steps) on 16 vCPUs, summing to 12 min.", "r²SCAN+U+rVV10 single point with band energies, 3 runs (58 atoms, 80 k-points, spin-polarised): from 46 s (bands at 67 k-points) to 84 s (bands at 15 k-points) on 16 vCPUs, summing to 3.5 min.", "Together these used 9.4 vCPU-hours."]}}